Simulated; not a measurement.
{"material": "amorphous As₄₅S₅₅", "family": "infrared chalcogenide glasses", "design": {"base": "S", "second": "As", "second_percent": 45, "third": null, "third_percent": 0, "fourth": null, "fourth_percent": 0}, "nominal_atomic_percent": {"As": 45.0, "S": 55.0}, "method": "One cell of this glass, which learned potentials quenched from the melt and DFT then relaxed. One cell's values scatter about the glass's. The melts were cooled under a load, which was chosen to bring six trial glasses near their measured densities. So fast a quench leaves more disorder than a real glass has, and the composition may really crystallise or unmix. VASP then calculated the cells in r²SCAN+rVV10 at one k-point, without spin. A cell counts as relaxed if no force is over 0.15 eV/Å. A learned potential proposes how the ions follow a strain or a field, and directions in which it slides are pinned. That can leave one cell's modulus a fifth too high. The moduli are Voigt's averages, an upper bound. Neighbours are counted within 0.4 Å of the sum of their covalent radii but not across four-membered rings, and their means are over the atoms. The mean bond length averages each kind of bond's median. The formation energy is from the elements' crystals and molecules, whose runs had their own cutoff and k-meshes, with no correction. The electrons' responses are plain r²SCAN's. The spectrum is of independent electrons on a finer mesh, with the empty bands raised by HSE06's shift. Tauc's line is fitted where α is 100,000 to 400,000 per cm. The index is at 1550 nm, from that spectrum alone. The index leaves out the defects' absorption, below the Tauc gap or under 0.25 eV in r²SCAN. A nearly gapless cell's index can be a fifth from the others'.", "check_against_measurements": {"summary": "Against measurements on chalcogenide films and glasses, this method's mean error, and its root-mean-square error in a change, were: density 3% low and 4% (32 cases, and 1 with no value); Young's modulus 14% low and 20% (32 cases); index 7% high and 11% (18 cases); dielectric constant κ 4% high and 24% (8 cases, and 2 with no value); Tauc gap 22% low and 29% (27 cases). Over amorphous materials of all sorts, they were 1% high and 2% for 50 bond lengths, and 1% high and 13% for 53 coordination numbers. Between like materials the Tauc gap did no better than predicting no change. There were too few cases to judge dielectric constant κ. No formation energy or thermal conductivity was compared.", "properties": {"density": {"bar": "met", "least_change_taken_as_resolved": "10%"}, "Young's modulus": {"bar": "missed, with an error in a change of 20%, against a bar of 13% and 44% for predicting no change", "least_change_taken_as_resolved": "22%"}, "refractive index": {"bar": "missed, with an error in a change of 11%, against a bar of 3.5% and 22% for predicting no change", "least_change_taken_as_resolved": "13%"}, "mean bond length": {"bar": "missed, with an error in a change of 2.7% among films, against a bar of 2% and 22% for predicting no change", "least_change_taken_as_resolved": "4%"}, "mean coordination number": {"bar": "missed, with an error in a change of 13% (15% among films), against a bar of 10% and 69% for predicting no change", "least_change_taken_as_resolved": "17%"}}, "failed": {"Tauc gap, between like materials": "an error in a change of 29%, against a bar of 9% and 24% for predicting no change"}}, "atoms_in_the_cell": {"As": 46, "S": 56}, "density_g_per_cm3": 3.192, "mean_coordination": 2.451, "mean_bond_length_angstrom": 2.303, "formation_energy_ev_per_atom": -0.062, "failures": ["It gave no elastic constants. They came out unstable, which this method's noise can cause."], "structure_from_the_learned_potential": {"cubic_cell_side_angstrom": 13.927, "positions_angstrom": {"As": [[0.498, 0.324, 13.486], [11.327, 5.895, 4.189], [0.271, 2.108, 10.402], [7.114, 6.682, 2.825], [4.902, 9.581, 12.61], [6.427, 6.202, 6.425], [10.276, 9.774, 1.91], [0.317, 7.619, 0.007], [3.63, 1.962, 11.395], [13.631, 12.923, 1.54], [13.069, 10.259, 4.079], [6.422, 11.644, 12.605], [6.813, 4.644, 8.337], [12.612, 3.014, 4.519], [5.572, 3.525, 10.929], [1.526, 12.382, 4.51], [4.392, 2.1, 7.881], [10.447, 3.715, 13.24], [0.515, 7.292, 2.527], [1.087, 9.779, 6.801], [0.0, 12.489, 10.491], [1.544, 8.877, 10.368], [10.831, 2.462, 6.189], [7.805, 5.102, 4.667], [5.439, 9.054, 4.785], [2.561, 1.734, 5.307], [7.161, 11.151, 9.544], [8.522, 7.42, 7.176], [4.507, 4.21, 3.745], [5.585, 3.502, 0.27], [9.021, 1.942, 0.393], [5.101, 11.358, 7.178], [13.789, 3.237, 8.199], [8.789, 2.205, 10.625], [1.615, 4.819, 0.263], [8.465, 6.819, 13.533], [8.156, 0.318, 5.395], [10.229, 12.715, 10.412], [3.818, 9.166, 1.972], [10.053, 6.123, 9.638], [3.52, 8.664, 8.882], [3.766, 12.867, 13.523], [10.371, 9.701, 12.691], [13.328, 6.723, 8.639], [7.971, 11.889, 3.223], [12.078, 0.987, 1.838]], "S": [[12.09, 12.437, 9.137], [13.274, 12.286, 5.129], [3.467, 10.928, 8.725], [4.869, 12.922, 11.539], [3.459, 2.273, 3.297], [13.218, 8.806, 5.806], [4.229, 0.477, 6.261], [13.115, 5.088, 5.347], [7.991, 11.973, 5.502], [12.183, 7.251, 2.596], [7.574, 8.625, 3.951], [12.773, 13.456, 12.168], [1.349, 10.354, 3.503], [9.176, 0.46, 9.266], [3.168, 3.524, 6.594], [10.249, 11.755, 2.975], [5.17, 5.003, 12.552], [13.404, 2.17, 0.381], [4.734, 10.739, 3.436], [8.685, 10.065, 0.236], [6.564, 2.581, 7.433], [3.053, 10.688, 13.261], [1.395, 13.783, 2.727], [6.612, 3.367, 3.876], [13.491, 5.555, 13.505], [0.901, 6.74, 10.341], [10.878, 2.564, 11.37], [11.879, 10.272, 0.353], [12.567, 4.716, 9.426], [9.863, 5.597, 7.414], [4.168, 7.592, 3.638], [5.719, 12.477, 0.665], [9.348, 11.092, 9.057], [2.46, 7.99, 7.003], [2.454, 6.902, 13.682], [7.688, 0.21, 3.171], [4.474, 4.94, 1.588], [0.108, 9.723, 8.852], [6.291, 12.906, 8.354], [1.179, 5.164, 2.487], [11.197, 3.927, 3.01], [10.452, 0.408, 5.321], [10.492, 0.219, 0.443], [3.895, 2.024, 13.642], [8.505, 4.749, 12.626], [9.092, 6.374, 1.77], [12.294, 1.624, 7.72], [11.518, 7.846, 9.455], [8.153, 7.453, 9.423], [1.26, 0.26, 9.568], [5.605, 8.696, 0.665], [6.559, 9.739, 7.875], [4.731, 4.824, 9.28], [2.035, 3.471, 10.911], [7.895, 1.2, 12.524], [10.496, 7.406, 12.745]]}}, "structure_relaxed_by_dft": {"cubic_cell_side_angstrom": 13.971, "positions_angstrom": {"As": [[0.562, 0.265, 13.51], [11.263, 5.904, 4.162], [0.278, 2.163, 10.329], [7.065, 6.733, 2.893], [4.845, 9.576, 12.709], [6.413, 6.293, 6.527], [10.168, 9.731, 1.896], [0.222, 7.6, 13.9], [3.622, 2.024, 11.496], [13.662, 12.995, 1.534], [13.094, 10.312, 4.08], [6.534, 11.569, 12.577], [6.884, 4.715, 8.421], [12.716, 3.072, 4.484], [5.567, 3.591, 11.062], [1.626, 12.354, 4.441], [4.634, 2.047, 7.901], [10.431, 3.739, 13.292], [0.415, 7.328, 2.479], [1.062, 9.788, 6.797], [0.091, 12.607, 10.457], [1.624, 8.993, 10.365], [10.915, 2.453, 6.112], [7.745, 5.142, 4.74], [5.392, 9.203, 4.747], [2.659, 1.624, 5.413], [7.281, 11.213, 9.507], [8.563, 7.451, 7.254], [4.391, 4.251, 3.844], [5.503, 3.634, 0.363], [9.064, 1.924, 0.427], [5.218, 11.437, 7.134], [13.804, 3.377, 8.17], [8.832, 2.146, 10.714], [1.521, 4.808, 0.288], [8.387, 6.786, 13.589], [8.26, 0.273, 5.433], [10.347, 12.732, 10.345], [3.77, 9.048, 1.951], [10.089, 6.184, 9.727], [3.562, 8.716, 8.77], [4.016, 12.937, 13.715], [10.365, 9.668, 12.711], [13.377, 6.817, 8.724], [7.962, 11.908, 3.268], [12.226, 1.091, 1.825]], "S": [[12.22, 12.521, 9.091], [13.406, 12.355, 5.069], [3.472, 10.972, 8.589], [4.898, 12.871, 11.631], [3.349, 2.315, 3.357], [13.211, 8.853, 5.815], [4.447, 0.458, 6.247], [13.021, 5.171, 5.386], [8.112, 11.972, 5.541], [12.119, 7.298, 2.601], [7.564, 8.661, 4.049], [12.873, 13.544, 12.126], [1.339, 10.308, 3.508], [9.23, 0.463, 9.288], [3.218, 3.406, 6.715], [10.206, 11.769, 2.839], [5.102, 5.096, 12.667], [13.589, 2.179, 0.299], [4.638, 10.761, 3.264], [8.618, 10.0, 0.147], [6.755, 2.688, 7.407], [3.156, 10.751, 13.603], [1.523, 13.723, 2.621], [6.496, 3.429, 3.963], [13.447, 5.523, 13.548], [0.891, 6.871, 10.451], [10.898, 2.607, 11.429], [11.851, 10.145, 0.393], [12.641, 4.797, 9.53], [9.832, 5.558, 7.516], [4.211, 7.598, 3.741], [6.027, 12.444, 0.625], [9.454, 11.184, 8.925], [2.405, 7.986, 6.978], [2.36, 6.876, 13.703], [7.71, 0.183, 3.217], [4.325, 5.021, 1.688], [0.107, 9.741, 8.888], [6.358, 12.976, 8.362], [1.069, 5.213, 2.536], [11.2, 3.892, 3.012], [10.552, 0.372, 5.295], [10.65, 0.275, 0.451], [3.863, 2.09, 13.728], [8.457, 4.705, 12.682], [9.007, 6.312, 1.78], [12.319, 1.731, 7.769], [11.535, 7.933, 9.477], [8.192, 7.525, 9.518], [1.344, 0.345, 9.543], [5.569, 8.567, 0.652], [6.611, 9.78, 7.892], [4.745, 4.768, 9.33], [2.002, 3.521, 11.021], [7.966, 1.112, 12.637], [10.382, 7.348, 12.705]]}}, "run_times": ["melt and quench on a learned NEP in LAMMPS, and an anneal on PET-MAD-S 1.6, 6 runs (98 to 102 atoms): 1,217 to 1,537 s each on 4 vCPUs (AMD EPYC).", "r²SCAN+rVV10 relaxation in VASP, 6 runs (98 to 102 atoms): 311 to 1,939 s each on 16 vCPUs (AMD EPYC, Intel Xeon).", "r²SCAN response to a field in VASP, 4 runs (98 to 102 atoms): 1,039 to 4,708 s each on 16 vCPUs (AMD EPYC, Intel Xeon).", "r²SCAN+rVV10 force constants in VASP, 4 runs (98 to 102 atoms): 478 to 748 s each on 16 vCPUs (AMD EPYC, Intel Xeon).", "r²SCAN+rVV10 elastic constants in VASP, 5 runs (98 to 102 atoms): 613 to 1,278 s each on 16 vCPUs (Intel Xeon).", "HSE06 levels in VASP, 4 runs (98 to 102 atoms): 133 to 203 s each on 16 vCPUs (AMD EPYC, Intel Xeon).", "r²SCAN optical spectrum in VASP, 4 runs (98 to 102 atoms): 396 to 467 s each on 16 vCPUs (Intel Xeon).", "r²SCAN+rVV10 elastic constants in VASP, with no result: 1,058 s on 16 vCPUs (AMD EPYC)."]}